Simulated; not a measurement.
{"formula": "SrHfO3", "space_group": "Pnma", "property": "relaxed structure and ground state", "method": {"name": "PBE0", "program": "dft", "in_general": "The crystal is relaxed with density functional theory in a plane-wave PAW code, using PBE0, a hybrid functional with a quarter of exact exchange, with spin. DFT starts from a learned potential's guess (PET-MAD or PET-OMat) where that lies near the starting structure, and from the starting structure too where the guess goes far. A few collinear magnetic orders are tried wherever a moment survives, and the relaxation keeps the starting symmetry unless such an order lowers it. All this is at 0 K, for perfectly ordered crystals, without zero-point energy, spin–orbit coupling, a Hubbard U or long-range dispersion forces. Here r²SCAN relaxes each crystal first and searches its magnetic orders. PBE0 then relaxes it again on a coarser k-mesh, and its energy is corrected to the usual mesh by the change that r²SCAN shows between the two. In HSE06, where we tested it, that leaves an error of about 2 meV per atom in an insulator, and up to 20 in a metal. Where both functionals give a crystal no moments and a gap of over 0.15 eV, and r²SCAN shows that the coarser mesh displaces its structure, that is corrected in the same way."}, "structure": {"cell": {"a": 5.801, "b": 8.166, "c": 5.764}, "sites": [["Sr", "4c", 0.0266, 0.25, 0.494], ["Hf", "4a", 0, 0, 0], ["O", "4c", 0.4837, 0.25, 0.5701], ["O", "8d", 0.2174, 0.5368, 0.7172]], "relaxed_in": "PBE0", "starting_structure": "a calculated one from the Materials Project", "before_relaxation": {"space_group": "Pnma", "cell": {"a": 5.777, "b": 8.141, "c": 5.761}, "sites": [["Sr", "4c", 0.0244, 0.25, 0.4948], ["Hf", "4a", 0, 0, 0], ["O", "4c", 0.4866, 0.25, 0.5663], ["O", "8d", 0.2193, 0.5348, 0.7193]]}}, "values": {"volume_Å3_per_atom": 13.65, "density_g_per_cm3": 7.64, "formation_energy_eV_per_atom": -3.48, "band_gap_eV": 6.62, "least_direct_gap_eV": 6.62, "magnetic_order": "none"}, "notes_on_the_results": {"notes": ["Relaxed SrHfO₃: space group Pnma, 20 atoms in the primitive cell, 13.65 Å³ per atom, 7.64 g/cm³", "Neighbours: Sr has 10 O at 2.53 to 3.26 Å [2 more O at 3.39 Å]. Hf has 6 O at 2.08 Å [HfO₆ octahedron]. O1 has 2 Hf at 2.08 Å (157° apart) and 4 Sr (2 at 2.53 to 2.69 and 2 at 3.18 to 3.26 Å). O2 has 2 Hf at 2.08 Å (158° apart) and 3 Sr (1 at 2.55, 1 at 2.79 and 1 at 2.89 Å). The shortest Sr–Hf distance is 3.42 Å.", "Formation energy: −3.480 eV per atom, from fcc Sr (space group Fm-3m), hcp Hf (space group P6_3/mmc) and O₂ molecules.", "Magnetism: no moments.", "r²SCAN had relaxed the crystal to 13.65 Å³ per atom.", "Band gap (PBE0): 6.62 eV, direct, at Γ. On this structure r²SCAN's gap is 4.79 eV, and direct."]}, "run_times": {"this_calculation": ["r²SCAN single point, 4 runs (20 atoms): from 7 s (18 k-points) to 19 s (150 k-points) on 4 vCPUs (AMD EPYC), summing to 55 s.", "r²SCAN relaxation (20 atoms, 36 k-points, 4 steps): 44 s on 4 vCPUs (Intel Xeon).", "PBE0 relaxation (20 atoms, 18 k-points, 3 steps): 39 s on 16 vCPUs (AMD EPYC).", "r²SCAN single point with band energies (20 atoms, 36 k-points, bands at 72 k-points): 15 s on 16 vCPUs (Intel Xeon).", "r²SCAN single point with band energies (20 atoms, 36 k-points, bands at 15 k-points): 13 s on 4 vCPUs (AMD EPYC).", "PBE0 single point with band energies (20 atoms, 24 k-points, bands at 2 k-points): 34 s on 16 vCPUs (Intel Xeon).", "Together these used 31 vCPU-minutes."]}}